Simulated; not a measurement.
{"material": "Co(0001) on O-ended PtCoO₂(0001) (delafossite structure)", "family": "metal films on metallic oxides", "design": {"metal": "Co(0001)", "substrate": "PtCoO2(0001):O"}, "interface": "Co(0001) on O-ended PtCoO₂(0001) (delafossite structure)", "metal_structure": "hcp", "model": "A clean film on a clean face, at 0 K. It is strained to a common cell with at least six of its atoms to a layer, and never to a smaller one or a multiple of that, even where the two lattices match, so it usually meets the face at many different sites. The work of adhesion is the work to part them, or twice the metal's surface energy if that is less. The contact angle follows from it by the Young–Dupré equation.", "method": "r²SCAN+rVV10 with PAW at 450 eV, in the DFT code. The learned potential PET-MAD searched for the face's reconstruction and the film's placing, and DFT relaxed the lowest that it found, with the ceramic's lower half held and the film's outer layers rigid. There is no dipole correction. Each material's crystal and surface energy, and an insulator's band edges, were calculated once beforehand, and aren't among this design's timed runs.", "check_against_measurements": {"summary": "No measurement of wetting was found for these crystals, so the values are unchecked. On insulating oxides and halides, the same method's changes were 0.73 J/m² off, against 0.84 for predicting none.", "properties": {}}, "warnings": ["This face's ending names its highest atoms, or an ionic crystal's highest cation, which needn't make up its whole outer plane.", "The pair was screened for reactions by a potential with no spin, which can miss this metal's."], "caution": "Some of these results are doubtful; see the notes after them.", "work_of_adhesion_J_per_m2": 3.29, "work_to_part_J_per_m2": 3.29, "work_to_part_before_sides_relax_J_per_m2": 3.76, "work_to_part_by_PET_MAD_J_per_m2": 2.86, "given_back_as_sides_relax_J_per_m2": {"film": 0.1, "ceramic": 0.36}, "contact_angle_degrees": 73, "metal_surface_energy_J_per_m2": 2.55, "ceramic_surface_energy_mean_of_both_faces_J_per_m2": 2.87, "first_layer_above_highest_ceramic_atom_angstrom": 1.85, "first_layer_to_nearest_ceramic_atom": {"Co–Pt": {"least_angstrom": 5.86, "mean_angstrom": 5.95, "film_atoms": 9, "film_atoms_near_the_least": 9, "near_means_within_angstrom": 0.35}, "Co–O": {"least_angstrom": 1.93, "mean_angstrom": 2.11, "film_atoms": 9, "film_atoms_near_the_least": 7, "near_means_within_angstrom": 0.35}, "Co–Co": {"least_angstrom": 2.96, "mean_angstrom": 3.09, "film_atoms": 9, "film_atoms_near_the_least": 8, "near_means_within_angstrom": 0.35}}, "in_the_top_angstrom_of_a_cell_of_the_bare_face": "1 O and 1 Co", "area_angstrom2": 47.9, "film_principal_strains": [0.006, 0.006], "angle_as_laid_between_film_shortest_in_plane_bond_and_face_shortest_repeat_degrees": 19.1, "k_mesh": [4, 4, 1], "crystals": ["PtCoO₂ is indexed in R-3m, with a = 2.811 Å, c = 17.763 Å, as DFT relaxed it. It started from the Materials Project's entry mp-19210, which PET-MAD relaxed first."], "structure_relaxed_by_PET_MAD": {"cell_angstrom": [[-7.028, 2.435, 0.0], [1.406, -7.304, 0.0], [0.0, 0.0, 28.607]], "elements": ["Pt", "Pt", "Pt", "Pt", "Pt", "Pt", "Pt", "O", "O", "O", "O", "O", "O", "O", "Co", "Co", "Co", "Co", "Co", "Co", "Co", "O", "O", "O", "O", "O", "O", "O", "Pt", "Pt", "Pt", "Pt", "Pt", "Pt", "Pt", "O", "O", "O", "O", "O", "O", "O", "Co", "Co", "Co", "Co", "Co", "Co", "Co", "O", "O", "O", "O", "O", "O", "O", "Co", "Co", "Co", "Co", "Co", "Co", "Co", "Co", "Co", "Co", "Co", "Co", "Co", "Co", "Co", "Co", "Co", "Co", "Co", "Co", "Co", "Co", "Co", "Co", "Co", "Co", "Co", "Co", "Co", "Co", "Co", "Co", "Co", "Co", "Co", "Co"], "positions_angstrom": [[-1.404, -4.064, 5.5], [-2.809, -1.63, 5.5], [-4.215, 0.805, 5.5], [-5.621, -1.63, 5.5], [0.002, -1.63, 5.5], [0.002, -6.499, 5.5], [-4.215, -4.064, 5.5], [-1.405, -4.057, 7.541], [-2.811, -1.623, 7.541], [-4.216, 0.812, 7.541], [-5.622, -1.623, 7.541], [0.001, -1.623, 7.541], [0.001, -6.492, 7.541], [-4.216, -4.057, 7.541], [-2.811, -4.869, 8.509], [-4.216, -2.434, 8.509], [-5.622, 0.0, 8.509], [0.001, -4.869, 8.509], [-1.405, -2.434, 8.509], [-2.811, 0.0, 8.509], [-5.622, -4.869, 8.509], [-2.811, -3.246, 9.483], [-4.217, -0.812, 9.483], [-5.623, 1.623, 9.483], [-0.0, -3.246, 9.483], [-1.406, -0.812, 9.483], [-1.406, -5.681, 9.483], [-5.623, -3.246, 9.483], [-2.813, -3.252, 11.487], [-4.223, -0.824, 11.48], [-5.616, 1.618, 11.481], [-0.006, -3.244, 11.48], [-1.414, -0.81, 11.491], [-1.398, -5.685, 11.491], [-5.628, -3.26, 11.491], [-2.812, -3.255, 13.484], [-4.226, -0.836, 13.471], [-5.604, 1.617, 13.473], [-0.012, -3.235, 13.472], [-1.417, -0.802, 13.502], [-1.385, -5.687, 13.501], [-5.632, -3.271, 13.501], [-1.402, -4.055, 14.449], [-2.825, -1.633, 14.449], [-4.211, 0.789, 14.432], [-5.64, -1.629, 14.432], [0.007, -1.617, 14.434], [-0.001, -6.5, 14.501], [-4.21, -4.075, 14.45], [-2.757, -4.917, 15.465], [-4.28, -2.464, 15.458], [-5.622, -0.007, 15.397], [-0.025, -4.803, 15.483], [-1.399, -2.378, 15.465], [-2.859, -0.066, 15.482], [-5.549, -4.888, 15.489], [-2.455, -5.544, 17.245], [-3.207, -0.636, 17.26], [0.02, -6.496, 17.345], [-2.788, -3.256, 17.383], [-0.986, -1.812, 17.246], [-4.854, -4.915, 17.262], [-0.33, -4.204, 17.263], [-5.611, -0.009, 17.234], [-4.945, -2.406, 17.244], [-4.211, 0.293, 19.155], [-3.702, -2.108, 19.174], [-1.818, -0.572, 19.167], [-3.329, -4.611, 19.173], [-1.346, -3.034, 19.176], [-6.561, 1.054, 19.154], [-0.963, -5.436, 19.167], [-6.043, -1.364, 19.154], [-5.598, -3.745, 19.168], [-2.323, -5.686, 21.103], [-3.26, -0.817, 21.103], [0.02, -6.498, 21.103], [-2.792, -3.251, 21.103], [-0.918, -1.628, 21.103], [-4.666, -4.874, 21.103], [-0.449, -4.063, 21.103], [-5.603, -0.005, 21.103], [-5.135, -2.44, 21.103], [-4.198, 0.265, 23.107], [-3.729, -2.169, 23.107], [-1.855, -0.546, 23.107], [-3.26, -4.604, 23.107], [-1.386, -2.981, 23.107], [-6.54, 1.077, 23.107], [-0.918, -5.416, 23.107], [-6.072, -1.358, 23.107], [-5.603, -3.792, 23.107]]}, "structure_relaxed_by_DFT": {"cell_angstrom": [[-7.028, 2.435, 0.0], [1.406, -7.304, 0.0], [0.0, 0.0, 28.607]], "elements": ["Pt", "Pt", "Pt", "Pt", "Pt", "Pt", "Pt", "O", "O", "O", "O", "O", "O", "O", "Co", "Co", "Co", "Co", "Co", "Co", "Co", "O", "O", "O", "O", "O", "O", "O", "Pt", "Pt", "Pt", "Pt", "Pt", "Pt", "Pt", "O", "O", "O", "O", "O", "O", "O", "Co", "Co", "Co", "Co", "Co", "Co", "Co", "O", "O", "O", "O", "O", "O", "O", "Co", "Co", "Co", "Co", "Co", "Co", "Co", "Co", "Co", "Co", "Co", "Co", "Co", "Co", "Co", "Co", "Co", "Co", "Co", "Co", "Co", "Co", "Co", "Co", "Co", "Co", "Co", "Co", "Co", "Co", "Co", "Co", "Co", "Co", "Co", "Co"], "positions_angstrom": [[-1.404, -4.064, 5.5], [-2.809, -1.63, 5.5], [-4.215, 0.805, 5.5], [-5.621, -1.63, 5.5], [0.002, -1.63, 5.5], [0.002, -6.499, 5.5], [-4.215, -4.064, 5.5], [-1.405, -4.057, 7.541], [-2.811, -1.623, 7.541], [-4.216, 0.812, 7.541], [-5.622, -1.623, 7.541], [0.001, -1.623, 7.541], [0.001, -6.492, 7.541], [-4.216, -4.057, 7.541], [-2.811, -4.869, 8.509], [-4.216, -2.434, 8.509], [-5.622, 0.0, 8.509], [0.001, -4.869, 8.509], [-1.405, -2.434, 8.509], [-2.811, 0.0, 8.509], [-5.622, -4.869, 8.509], [-2.811, -3.246, 9.483], [-4.217, -0.812, 9.483], [-5.623, 1.623, 9.483], [0.0, -3.246, 9.483], [-1.406, -0.812, 9.483], [-1.406, -5.681, 9.483], [-5.623, -3.246, 9.483], [-2.816, -3.247, 11.476], [-4.221, -0.813, 11.471], [-5.626, 1.623, 11.472], [-0.007, -3.245, 11.472], [-1.414, -0.808, 11.477], [-1.404, -5.679, 11.477], [-5.628, -3.253, 11.476], [-2.821, -3.248, 13.479], [-4.222, -0.816, 13.464], [-5.63, 1.625, 13.467], [-0.015, -3.245, 13.465], [-1.422, -0.805, 13.482], [-1.404, -5.678, 13.48], [-5.634, -3.259, 13.48], [-1.413, -4.056, 14.439], [-2.824, -1.623, 14.439], [-4.227, 0.809, 14.424], [-5.632, -1.621, 14.421], [-0.007, -1.625, 14.426], [-0.009, -6.493, 14.454], [-4.226, -4.061, 14.439], [-2.8, -4.884, 15.462], [-4.251, -2.444, 15.449], [-5.629, -0.002, 15.386], [-0.007, -4.838, 15.438], [-1.416, -2.414, 15.462], [-2.844, -0.014, 15.44], [-5.608, -4.885, 15.448], [-2.378, -5.61, 17.304], [-3.209, -0.685, 17.27], [0.044, -6.491, 17.414], [-2.766, -3.24, 17.416], [-0.937, -1.712, 17.301], [-4.767, -4.889, 17.255], [-0.352, -4.156, 17.264], [-5.598, -0.004, 17.315], [-5.009, -2.406, 17.31], [-4.184, 0.261, 19.246], [-3.717, -2.154, 19.28], [-1.839, -0.556, 19.262], [-3.244, -4.604, 19.277], [-1.357, -2.971, 19.279], [-6.512, 1.093, 19.243], [-0.916, -5.4, 19.259], [-6.067, -1.345, 19.247], [-5.569, -3.776, 19.261], [-2.305, -5.682, 21.307], [-3.242, -0.812, 21.307], [0.038, -6.493, 21.307], [-2.774, -3.247, 21.307], [-0.899, -1.624, 21.307], [-4.648, -4.87, 21.307], [-0.431, -4.059, 21.307], [-5.585, -0.001, 21.307], [-5.116, -2.436, 21.307], [-4.179, 0.27, 23.311], [-3.711, -2.165, 23.311], [-1.836, -0.542, 23.311], [-3.242, -4.6, 23.311], [-1.368, -2.977, 23.311], [-6.522, 1.081, 23.311], [-0.899, -5.411, 23.311], [-6.054, -1.354, 23.311], [-5.585, -3.788, 23.311]]}, "notes_on_the_results": {"known_limit": "There is no Hubbard U, and no spin unless the metal is a magnet, so the oxide's metal ions at the cut face may be poorly described. ", "warnings": ["Some of the ceramic's atoms have moments in the joined cell, so its bare slab was relaxed with spin too, from those moments. That lowered it by 0.44 J/m², with moments that ended at up to 0.49 μB. The work to part allows for this, though only roughly, since the two cells' moments needn't be arranged alike. The ceramic's surface energy doesn't."]}, "run_times": ["search of a film's placings with PET-MAD (92 atoms): 89 s on 16 vCPUs (AMD EPYC).", "r²SCAN+rVV10 relaxation of a slab, 6 runs (36 to 92 atoms): 49 to 1,763 s each on 16 vCPUs (AMD EPYC)."]}